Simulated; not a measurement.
{"formula": "ScPtSi", "space_group": "Pnma", "property": "surface energy and work function", "of": {"face": "(1 0 0)", "termination": "half a plane of Sc, with PtSi at 1.31 Å beneath it as cut"}, "method": {"name": "r²SCAN on a slab", "program": "dft", "known_error": "In our r²SCAN tests, work functions were 0.2 eV too low on average and up to 0.7 (37 faces of 16 crystals), and five elements' mean surface energies within 21% of measurement; compounds' are untested."}, "notes": ["The surface stress is rough: in our test on one face of a metal, it went from 0.8 to 1.9 N/m with the mesh and the thickness.", "The cut leaves half of one plane on each side, and a face that ends in a whole plane can have very different values.", "The cut breaks 19.9 Sc–Pt (2.86 to 2.90 Å), 19.9 Sc–Si (3.00 to 3.11 Å), 13.3 Sc–Sc (3.38 to 3.58 Å) and 6.6 Pt–Si (2.59 Å) bonds per nm², for the two new faces together.", "The slab is bare and stoichiometric. A learned potential (PET-OMat) chose its cut and starting positions, from which r²SCAN relaxed it. A reconstruction may have been missed, and no other thickness was tried.", "The values leave out spin–orbit coupling."], "values": {"surface_energy_J_per_m2": 1.77, "work_function_eV": 2.78, "tensile_surface_stress_averaged_over_directions_N_per_m": 0.6, "outer_atoms_move_out_from_slab_middle_A": {"Sc": -0.33}}, "structure": {"cell": {"a": 6.608, "b": 4.139, "c": 7.271}, "sites": [["Sc", "4c", 0.0023, 0.25, 0.2012], ["Pt", "4c", 0.2995, 0.25, 0.9159], ["Si", "4c", 0.1913, 0.25, 0.5923]], "relaxed_in": "r²SCAN", "starting_structure": "a calculated one from the Materials Project", "slab": {"atoms": 24, "thickness_A": 13.2, "surface_cell": {"a": 4.14, "b": 7.27, "gamma": 90.0}}}, "ground_state": {"method": "r²SCAN", "program": "dft", "energy_above_hull_meV_per_atom": 0, "magnetic_order": "none"}, "notes_on_the_results": {"notes": ["Another cut of this face gives 1.84 J/m², as the mean of its two sides.", "Another cut of this face gives 1.77 J/m²."]}, "run_times": {"this_property": ["The learned potential PET-OMat, first guess at the structure, which DFT may not use (12 atoms): 9 s on 4 vCPUs (Intel Xeon).", "The learned potential PET-OMat, screening and relaxations of candidate slabs, 3 runs (at most 112 atoms): from 42 s (1 face) to 3.4 min (14 faces) on 16 vCPUs (Intel Xeon), summing to 4.8 min.", "r²SCAN relaxation in a fixed cell, 5 runs (cell with vacuum): from 28 s (24 atoms, 45 k-points, 6 steps) to 65 s (48 atoms, 25 k-points, 5 steps) on 16 vCPUs (AMD EPYC), summing to 4.2 min.", "r²SCAN single point, 9 runs: from 12 s (12 atoms, 1,134 k-points) to 71 s (48 atoms, 56 k-points, cell with vacuum) on 16 vCPUs (AMD EPYC), summing to 5.8 min.", "Together these used 4.0 vCPU-hours.", "These runs were for 5 cuts of its faces together."]}}